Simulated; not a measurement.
{"formula": "Co2In3", "space_group": "C2/m", "property": "magnetic ground state among collinear orders", "method": {"name": "r²SCAN", "program": "dft", "known_error": "On metals of V to Ni other than oxides and halides in our tests, it told rightly whether a magnet has a net moment or is an antiferromagnet in 82 of 96, made strong magnets' net moments 14% too large on average, and gave moments to 13 of 22 that have no magnetic order. Its competing phases and elements may have used any of our builds. Put on one zero, their energies agreed within 0.13 meV per atom in nine of ten, but about one magnetic run in fifty ended in another state."}, "notes": ["The moments are spins alone, and a site's is that within a sphere whose radius is about 0.4 of its atom's shortest bond.", "r²SCAN puts the magnetic metals Cr, Fe and Co too low in energy beside many of their compounds, so one that has been made can seem unstable, most of all where that element is among its competing phases.", "Plain r²SCAN's moments in the antiferromagnetic metals that we tested were about right where the measured ones are large, but 1 to 2 μB too high where those are about 2 μB or less. Plain r²SCAN also gives moments, small or large, to many metals that have no magnetic order."], "caution": "Some of these results are doubtful; see the notes after them.", "values": {"magnetic_order": "antiferromagnetic", "kind_of_order_is_decided_in_this_method": true, "net_moment_μB_per_formula_unit": 0.0, "site_moments_μB": {"Co": [1.52, -1.52]}, "list_of_orders": [{"order": "the ground state's order (spins opposed in 2/3 of the Co–Co pairs at 2.95 Å, 2/3 at 4.59 Å and none at 5.30 Å)", "energy_meV_per_magnetic_atom": -1.5}, {"order": "spins opposed in 1/3 of the Co–Co pairs at 2.95 Å, 1/3 at 4.59 Å and 2/3 at 5.30 Å", "energy_meV_per_magnetic_atom": -0.8}, {"order": "parallel spins (1.2 μB on Co)", "energy_meV_per_magnetic_atom": 0}, {"order": "spins opposed in none of the Co–Co pairs at 2.95 Å, all at 4.59 Å and none at 5.30 Å (1.2 μB on Co)", "energy_meV_per_magnetic_atom": 16.8}, {"order": "spins opposed in all of the Co–Co pairs at 2.95 Å, none at 4.59 Å and all at 5.30 Å", "energy_meV_per_magnetic_atom": 41}]}, "structure": {"cell": {"a": 7.535, "b": 4.576, "c": 5.314, "beta": 91.65}, "sites": [["Co", "4i", 0.3533, 0, 0.8794], ["In", "2a", 0, 0, 0], ["In", "4i", 0.3246, 0, 0.3664]], "relaxed_in": "r²SCAN", "starting_structure": "a calculated one from the Alexandria database"}, "ground_state": {"method": "r²SCAN", "program": "dft", "energy_above_hull_meV_per_atom": 86}, "notes_on_the_results": {"notes": ["By their coarse meshes of k-points, the list's energies can be several meV off.", "The crystal's relaxation began in space group P-3m1 with 5 atoms in the primitive cell, and didn't keep that symmetry.", "Spins are parallel out to 2.52 Å, and opposed in all of the Co–Co pairs at 3.07 Å and in all at 4.41 Å. The spins form alternating (010) layers, 2.3 Å apart.", "This is the lowest state found from ten collinear starts. The list's distances and energies, per Co, are from rougher runs with fewer k-points, on the structure to which parallel spins first relaxed. With the two compared states relaxed and with the full k-points, this state lies 61 meV per Co below parallel spins. The list leaves out further states, from +20 up.", "This order ends lower than in the list, after a relaxation that strains the crystal by up to 4.0% and shifts atoms by up to 0.19 Å.", "Parallel spins gain 13.1 meV per Co by a distortion that changes the crystal's symmetry, to which an opposed order led, and the comparison allows for that."]}}